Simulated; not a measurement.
{"formula": "YVF5", "space_group": "C2/c", "property": "lattice thermal conductivity", "of": {"temperature_K": 300}, "method": {"name": "the phonons' Boltzmann equation with three-phonon, four-phonon and isotope scattering but none by spins, and wave-like tunnelling between branches, on forces from r²SCAN+U", "program": "The DFT code, phono3py 4.13 and FourPhonon 1.3, with our own scripts for the force constants", "known_error": "In our test of r²SCAN near 300 K on 7 crystals with such strongly damped phonons, it was typically a factor of 1.4 from the measured value, and mostly too low. None of those was a metal or a magnet, or held hydrogen."}, "notes": ["The crystal is taken as perfectly ordered, and any mixing of its elements on one kind of site, as in a solid solution, would usually lower the conductivity, and greatly if their masses differ widely.", "The conductivity is a mean over directions, for the perfect lattice as it is at 0 K, whether or not that survives to this temperature.", "The force constants were fitted to the forces in 100 randomly displaced supercells, with Born charges found by perturbation theory with PBEsol+U, on the crystal as relaxed in that, with a U of 2.4 eV on V.", "The forces are those of the antiferromagnetic state that was calculated, at 0 K. Heat that the spins carry is left out, and so is their scattering of phonons. That scattering would lower the lattice's part, above all where the spins are disordered. In our test at 300 K, MnF₂, MnO and MnTe, and NiO and Fe₂O₃ with a U, came out at 0.7 to 1.4 times their measured conductivities, but Cr₂O₃ at 3.4 times.", "The strongest bonds set the cubic forces' share, which says little of a loosely held atom.", "The carriers' medians are weighted by the heat that each mode carries, and that of the free path needn't be the product of the other two. These medians follow whichever modes still carry the heat, so more scattering can raise them.", "Branches are counted from the lowest at each wavevector.", "The phonons' mesh has 630 wavevectors, and a listed mode's share of the heat is that of all its equivalent wavevectors together. The modes nearest Γ also stand for the longer waves that the mesh misses, so their shares, and those of the lowest frequencies, depend on the mesh. The four-phonon rates are sampled at random, so the lifetime and share of a mode that is scattered mostly that way can be far off.", "Tunnelling between branches is in the conductivity, and is left out of the shares of the heat and of the medians.", "An element's sites are numbered in the order in which the structure lists them.", "The heat capacity and the diffusivity too are the vibrations' alone.", "Wavevectors q are in the reciprocal axes of the conventional cell.", "The remaining notes are on the crystal's structure and ground state.", "In our tests on five chlorides and bromides, the gap in r²SCAN with a U was up to 1.5 eV too narrow. We have tested no fluoride, whose gap may be several eV too narrow.", "r²SCAN+U can choose the wrong magnetic order, or give one to a crystal that really has none."], "caution": "Some of these results are doubtful; see the notes after them.", "structure": {"cell": {"a": 9.117, "b": 6.698, "c": 7.598, "beta": 114.3}, "sites": [["Y", "4e", 0, 0.45, 0.25], ["V", "4a", 0, 0, 0], ["F", "4e", 0, 0.1168, 0.25], ["F", "8f", 0.0082, 0.314, 0.9648], ["F", "8f", 0.245, 0.0271, 0.627]], "relaxed_in": "r²SCAN+U (U = 1 eV on V)", "starting_structure": "a calculated one from the Alexandria database"}, "values": {"conductivity_W_per_m_K": 3.8, "conductivity_by_axis_W_per_m_K": {"a": 5.0, "b": 2.7, "c": 3.3}, "principal_conductivities_W_per_m_K": [2.7, 3.3, 5.4], "isotopically_pure_conductivity_W_per_m_K": 3.8, "conductivity_in_100_nm_grains_W_per_m_K": 3.1, "conductivity_by_axis_within_one_100_nm_grain_W_per_m_K": {"a": 4.2, "b": 2.1, "c": 2.7}, "frequency_below_which_heat_is_carried_in_100_nm_grains_cm-1": {"50%": 73, "90%": 234}, "percent_of_heat_by_the_lowest_three_branches_in_100_nm_grains": 56, "lattice_thermal_diffusivity_mm2_per_s": 1.6, "isochoric_heat_capacity_MJ_per_m3_K": 2.35, "heat_carriers": {"median_free_path_nm": 13, "median_speed_km_per_s": 3.3, "median_lifetime_ps": 3.4, "percent_of_heat_capacity_that_carries_half_the_heat": 1.1}, "frequency_below_which_heat_is_carried_cm-1": {"50%": 61, "90%": 206}, "percent_of_heat_by_frequency_cm-1": {"0 to 50": 38, "50 to 100": 37, "100 to 150": 10, "150 to 200": 4, "200 to 250": 4, "250 to 300": 2, "300 to 350": 2, "over 350": 3}, "percent_of_heat_by_branch": {"1": 26, "2": 23, "3": 14, "4": 6, "5": 6, "6": 2, "7 to 42": 23}, "modes_that_carry_the_most_heat": [{"branch": 2, "at": "q = (0, 1/9, 1/7)", "equivalent_wavevectors": 4, "frequency_cm-1": 29, "speed_km_per_s": 7.5, "lifetime_ps": 10, "percent_of_heat": 3.3}, {"branch": 2, "at": "q = (0, 0, 1/7)", "equivalent_wavevectors": 2, "frequency_cm-1": 27, "speed_km_per_s": 7.9, "lifetime_ps": 13, "percent_of_heat": 2.9}, {"branch": 1, "at": "q = (0, 2/9, 1/7)", "equivalent_wavevectors": 4, "frequency_cm-1": 34, "speed_km_per_s": 6.4, "lifetime_ps": 9.3, "percent_of_heat": 1.8}, {"branch": 2, "at": "q = (1/5, 1/9, 0)", "equivalent_wavevectors": 4, "frequency_cm-1": 39, "speed_km_per_s": 5.8, "lifetime_ps": 8.1, "percent_of_heat": 1.8}, {"branch": 3, "at": "q = (0, 0, 1/7)", "equivalent_wavevectors": 2, "frequency_cm-1": 42, "speed_km_per_s": 6.3, "lifetime_ps": 12, "percent_of_heat": 1.7}, {"branch": 2, "at": "q = (1/5, 0, −1/7)", "equivalent_wavevectors": 2, "frequency_cm-1": 42, "speed_km_per_s": 5.8, "lifetime_ps": 13, "percent_of_heat": 1.7}, {"branch": 1, "at": "q = (0, 1/9, 1/7)", "equivalent_wavevectors": 4, "frequency_cm-1": 28, "speed_km_per_s": 3.2, "lifetime_ps": 28, "percent_of_heat": 1.6}, {"branch": 3, "at": "q = (0, 1/9, 0)", "equivalent_wavevectors": 2, "frequency_cm-1": 37, "speed_km_per_s": 6.4, "lifetime_ps": 13, "percent_of_heat": 1.6}], "heat_capacity_weighted_anharmonic_linewidth_percent_of_frequency": 4.3, "cubic_forces_at_classical_thermal_displacements_percent_of_harmonic": 20, "four_phonon_percent_of_heat_carrying_phonons_scattering": 22, "tunnelling_percent_of_conductivity": 16}, "ground_state": {"method": "r²SCAN+U", "program": "dft", "energy_above_hull_meV_per_atom": 69, "magnetic_order": "antiferromagnetic", "kind_of_order_is_decided_in_this_method": false}, "notes_on_the_results": {"notes": ["The direction of the lowest principal value lies along b.", "The conductivity would be 36% higher without four-phonon scattering, and 1% lower in the relaxation-time approximation.", "Our own correction for the longest sound waves, which phono3py's mesh samples poorly, gives 9% of the conductivity.", "The grains' walls are taken to scatter every phonon. The conductivity in grains includes 0.59 W/(m K) of tunnelling, which was calculated again with the walls' scattering added to the modes' widths. The values by axis within one grain include tunnelling.", "Tunnelling isn't calculated again for the mean values without four-phonon scattering and with one isotope of each element, but is held at 0.59 W/(m K).", "By the fitted force constants, the lowest optical mode at Γ is 48 cm⁻¹, with 99% of its kinetic energy on F (54% on F3 and 26% on F1); and the lowest mode of the waves that double the cell, at q = (1/2, 1/2, 0), is 37 cm⁻¹, with 100% of its kinetic energy on F (51% on F3 and 33% on F1). Under 40 cm⁻¹ the fit can be off by tens of cm⁻¹, and can hide a weak instability. A mode can be low because its atoms are heavy, so these shares needn't show which atom is held most loosely.", "At 300 K its phonons are strongly damped. Heat then also shifts their frequencies, which is left out, and can change the value by a third or more.", "A separate calculation of its harmonic spectrum, by frozen waves, found no imaginary mode at its own wavevectors.", "The remaining notes are on the crystal's structure and ground state.", "The magnetic order is undecided, since the lowest states are too close to rank with confidence.", "The gap depends on the order: in r²SCAN+U and on the same k-points, another state, with a net moment of 3.0 μB per formula unit, has a gap that is 0.31 eV narrower."]}, "run_times": {"this_property": ["Drawing of randomly displaced supercells: 2 s on 4 vCPUs (AMD EPYC).", "r²SCAN+U single point, 102 runs (spin-polarised): from 11 s (56 atoms, 4 k-points) to 39 s (70 atoms, 2×2×2 k-mesh) on 16 vCPUs (AMD EPYC), summing to 35 min.", "r²SCAN+U single point, 2 runs (42 atoms, 4 k-points, spin-polarised): 21 to 23 s each on 4 vCPUs (AMD EPYC).", "PBEsol+U single point (14 atoms, 48 k-points, spin-polarised): 11 s on 4 vCPUs (AMD EPYC).", "PBEsol+U single point (14 atoms, 192 k-points, spin-polarised): 15 s on 16 vCPUs (AMD EPYC).", "PBEsol+U relaxation (14 atoms, 48 k-points, spin-polarised, 5 steps): 13 s on 16 vCPUs (AMD EPYC).", "PBEsol+U single point with band energies, 2 runs (14 atoms, 192 k-points, spin-polarised): 14 s (bands at 37 k-points) and 24 s (bands at 169 k-points) on 16 vCPUs (AMD EPYC).", "PBEsol+U DFPT permittivity and Born charges with their ground state (14 atoms, 75 k-points, further k-points of its own for the field's response, spin-polarised): 37 s on 16 vCPUs (AMD EPYC).", "phono3py and FourPhonon, phonon Boltzmann transport with three-phonon scattering and randomly sampled four-phonon processes, after a fit of force constants to given forces (14 atoms, 630 three-phonon q-points): 7.5 min on 16 vCPUs (AMD EPYC).", "Together these used 12 vCPU-hours."]}}